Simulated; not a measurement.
{"formula": "Ir3Cu", "space_group": "R-3m", "property": "electron–phonon coupling and superconductivity", "method": {"name": "Harmonic phonons and their coupling to the electrons by linear response in r²SCAN, without spin–orbit coupling, and then the isotropic Eliashberg equations, with an assumed μ* of 0.13, the conventional value (arXiv:cond-mat/9604124), which we take at the phonons' root mean square energy", "program": "dft", "known_error": "In our tests on 39 superconductors it gave 0.3 to 5.5 times the measured transition temperature, and typically 1.3 times, on 20 its λ was typically 1.5 times the value inferred from experiment, and a few metals that hardly superconduct, or don't, got transitions of up to 12 K."}, "notes": ["The mesh of phonons stands for a supercell 12 Å wide. The electrons' smearing of 0.4 eV, with which the phonons were calculated, can hide a weak charge-density wave.", "Spin–orbit coupling is left out, which may matter with Ir.", "A transition temperature of zero means that none was found down to 0.1 K."], "caution": "Some of these results are doubtful; see the notes after them.", "structure": {"cell": {"a": 2.704, "c": 25.906}, "sites": [["Ir", "3a", 0, 0, 0], ["Ir", "6c", 0, 0, 0.2483], ["Cu", "3b", 0, 0, 0.5]], "relaxed_in": "r²SCAN", "starting_structure": "a calculated one from the Alexandria database"}, "values": {"electron_phonon_coupling_lambda": 0.31, "lambda_by_the_element_that_moves": {"Ir": 0.25, "Cu": 0.05}, "three_lowest_branches_share_of_lambda_percent": 31, "most_strongly_coupled_share_of_the_zone_that_gives_half_of_lambda_percent": 36, "superconducting_temperature_K": 0.0, "superconducting_temperature_at_other_mu_star_K": {"0.10": 0.12, "0.16": 0}, "superconducting_temperature_anisotropic_K": 0.0, "sommerfeld_coefficient_with_phonon_enhancement_mJ_per_K2_per_mol_of_formula_units": 8.3, "states_of_both_spins_at_fermi_level_per_eV_per_atom": 0.67, "plasma_energy_eV": 7.7, "root_mean_square_fermi_speed_1e6_m_per_s": 0.68, "coupling_weighted_logarithmic_mean_phonon_energy_meV": 17, "coupling_weighted_root_mean_square_phonon_energy_meV": 18, "lambda_times_mean_square_phonon_energy_meV2": 100, "phonon_energy_below_which_half_of_lambda_lies_meV": 18, "highest_phonon_energy_meV": 31}, "ground_state": {"method": "r²SCAN", "program": "dft", "energy_above_hull_meV_per_atom": 42, "magnetic_order": "none"}, "notes_on_the_results": {"notes": ["With an eighth of the points on the mesh for the Fermi surface, λ comes out 4% higher. The full mesh's density of states is within 3% of the converged one. The phonons' own mesh wasn't refined. The phonons were calculated directly at none of the wavevectors that would double the primitive cell, so an instability there could be missed."]}, "run_times": {"this_property": ["r²SCAN single point (4 atoms, 169 k-points): 7 s on 4 vCPUs (Intel Xeon).", "r²SCAN relaxation (4 atoms, 784 k-points, 4 steps): 43 s on 4 vCPUs (Intel Xeon).", "r²SCAN relaxation (4 atoms, 4,563 k-points, 5 steps): 36 s on 16 vCPUs (AMD EPYC).", "r²SCAN DFPT electron–phonon coupling with its ground state, Boltzmann resistivity and Eliashberg equations (4 atoms, 675 k-points, 25-point q-mesh, 12,800-point fine k- and q-mesh): 37 min on 60 vCPUs (AMD EPYC).", "Together these used 37 vCPU-hours."]}}